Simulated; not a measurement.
{"formula": "Sc3AuAl3Sn2", "space_group": "P-62m", "property": "electric field gradients and quadrupole couplings", "method": {"name": "r²SCAN", "program": "dft", "known_error": "These runs use's own PAW data, which differ from the ground state's."}, "notes": ["The gradients are for atoms at rest. Vzz is the tensor's principal value of largest size. A coupling is the size of eQVzz/h, for the isotope's tabulated quadrupole moment Q (Stone, IAEA, INDC(NDS)-0833, 2021).", "Spin–orbit coupling is left out, which can move the gradients at and beside Au and Sn. In our tests it moved some heavy elements' by next to nothing, and Bi's in Bi₂Se₃ by over half."], "caution": "Some of these results are doubtful; see the notes after them.", "structure": {"cell": {"a": 7.08, "c": 4.15}, "sites": [["Sc", "3f", 0.3986, 0, 0], ["Au", "1a", 0, 0, 0], ["Al", "3g", 0.7675, 0, 0.5], ["Sn", "2d", "1/3", "2/3", 0.5]], "relaxed_in": "r²SCAN", "starting_structure": "a calculated one from the Alexandria database"}, "values": {"sites": {"Sc": {"Vzz_1e21_V_per_m2": -0.12, "asymmetry": 0.89, "isotope": "45Sc", "quadrupole_coupling_size_MHz": 0.635, "highest_NQR_line_MHz": 0.125}, "Au": {"Vzz_1e21_V_per_m2": -8.54, "asymmetry": 0.0, "Vzz_axis": "along c", "isotope": "197Au", "quadrupole_coupling_size_MHz": 113, "highest_NQR_line_MHz": 56.5}, "Al": {"Vzz_1e21_V_per_m2": -0.86, "asymmetry": 0.77, "isotope": "27Al", "quadrupole_coupling_size_MHz": 3.04, "highest_NQR_line_MHz": 0.836}, "Sn": {"Vzz_1e21_V_per_m2": -11.6, "asymmetry": 0.0}}}, "ground_state": {"method": "r²SCAN", "program": "dft", "energy_above_hull_meV_per_atom": 59, "magnetic_order": "none"}, "notes_on_the_results": {"notes": ["By Löwdin's projections in the DFT code, Au's d orbitals hold 9.51 electrons, and dxy + dx²−y² − (dxz + dyz)/2 − dz² is +0.03, with z along the axis of Vzz. These counts move charge from anions to cations, so they compare only between sites with like neighbours, and to about 0.03 electron. A positive imbalance makes Vzz more positive, but uneven p orbitals, which aren't counted, often outweigh it.", "The gradient at Au is less sure than the known error says. Those of linear gold(I) were 11 to 38% too small, and those of square-planar gold(III) up to 1.9 mm/s off, most of all where the measured one is near zero.", "At Sc, Al and Sn, a coarser mesh of k-points may change the gradient by up to a quarter, or by 0.04 × 10²¹ V/m² where it is small.", "Where the asymmetry is near 1, Vzz's sign and axis say little."]}, "run_times": {"this_property": ["r²SCAN single point with electric field gradients (9 atoms, 2,880 k-points): 1.8 min on 4 vCPUs (Intel Xeon).", "r²SCAN single point with electric field gradients on a coarser k-mesh as a check (9 atoms, 1,215 k-points): 25 s on 4 vCPUs (Intel Xeon).", "r²SCAN single point (9 atoms, 588 k-points): 27 s on 4 vCPUs (AMD EPYC).", "Together these used 11 vCPU-minutes."]}}